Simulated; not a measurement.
{"formula": "Y3Zn2Si4", "space_group": "C2/m", "property": "optical response and colour of a metal", "method": {"name": "r²SCAN", "program": "dft", "known_error": "In our tests on 21 metals, its reflectance near 633 nm missed the measured one by 4 percentage points in the median, but by 19 to 28 in copper, TiN and AuAl₂, and in an earlier test by 38 in VN."}, "notes": ["The spectrum is that of independent particles, without local fields or spin–orbit coupling. The free electrons' damping isn't calculated, but taken as 0.1 eV. The transitions between bands are smeared by 0.1 eV, and their lifetimes, which would smooth peaks and dips, are left out.", "A reflectance is a flat surface's at normal incidence, and the colour is that of its mirror reflection in daylight. They and ε are means over polarisations. The film is free-standing and has that mean ε, and the sunlight is AM1.5G. The sphere is far smaller than the wavelength, and a value for a range is a mean over photon energy.", "The lowest plasmon is taken as the first energy at which ε₁ rises through zero with an ε₂ under 2, or under 5 if that zero is sharp. The strongest peak of energy loss can lie far higher. Over 8 eV ε₁ often grazes zero, so the plasmon can be many eV wide, and another zero could have counted. Its energy hasn't been tested against measurement."], "values": {"unscreened_plasma_energy_of_free_electrons_eV": 3.71, "least_unscreened_plasma_energy_over_polarisations_eV": 3.23, "polarisation_of_plasmon_and_onset": "in the direction in which the crystal conducts best", "lowest_plasmon_eV": 15.36, "interband_onset_eV": null, "reflectance_percent": {"450 nm": 48, "550 nm": 55, "633 nm": 56, "650 nm": 56}, "permittivity_at_633_nm": {"ε1": 2.8, "ε2": 25}, "interband_ε2": {"0.5 eV": 23, "0.75 eV": 20, "1 eV": 24, "1.25 eV": 23, "1.5 eV": 24, "2 eV": 25, "3 eV": 12, "5 eV": 10}, "colour_CIELAB": {"L*": 79, "a*": -1, "b*": 6, "C*": 7}, "sunlight_absorbed_by_an_opaque_piece_percent": 46, "daylight_through_a_10_nm_film_percent": 21, "width_of_hyperbolic_range_eV": 0.0, "absorption_of_a_small_sphere_in_water_um2_per_um3": {"400 to 700 nm": 15, "700 to 1350 nm": 4.4}, "mean_interband_ε2_from_800_to_2500_nm": 23}, "structure": {"cell": {"a": 10.704, "b": 4.067, "c": 8.05, "beta": 100.4}, "sites": [["Y", "2a", 0, 0, 0], ["Y", "4i", 0.3341, 0, 0.3295], ["Zn", "4i", 0.3904, 0, 0.7211], ["Si", "4i", 0.0592, 0, 0.3915], ["Si", "4i", 0.2803, 0, 0.9458]], "relaxed_in": "r²SCAN", "starting_structure": "a calculated one from the Alexandria database"}, "ground_state": {"method": "r²SCAN", "program": "dft", "energy_above_hull_meV_per_atom": 0, "magnetic_order": "none"}, "notes_on_the_results": {"notes": ["The free electrons' plasma energy is 3.71 eV (3.9 at 22° from c, 3.9 along b and 3.2 at 32° from a). The plasmon is given for light polarised in the direction in which the crystal conducts best. That polarisation's ε₁ first rises through zero at 0.79 eV, but with an ε₂ of 17 that is too damped to count as a plasmon. The lowest zero that is sharp, or has little loss, is the plasmon at 15.36 eV.", "Up to 8 eV, the mean ε₂ of the transitions between bands has a local peak of 26 at 1.8 eV. For light polarised in the direction in which the crystal conducts best, the ε₂ of the transitions between bands is already over 1 at 0.3 eV, the lowest energy that is looked at, so no onset is given. A clear window, in which it stays under 1 just above the plasmon, is looked for only where the plasmon lies under 5 eV.", "At 633 nm, by axis, ε is −1.1 + 22i along b, 3.3 + 25i at 3° from a and 6.3 + 28i nearly perpendicular to the ab plane. Depending on the polarisation, the reflectance runs from 55 to 57%, a contrast of 3 points by the unrounded values.", "The absorption of a small sphere of it in water has no strong, clear peak between 0.5 and 5 eV, but rises to 50 μm² per μm³ by 5 eV. The sphere's plasmon needs ε₁ near −3.5 and a small ε₂.", "From 3.78 eV to 4.94 eV, ε₁ is negative for one polarisation and positive for another, and that is the widest of several such stretches. But to count as hyperbolic it has to be larger in size than ε₂ in both, and no such range is 0.05 eV wide. Within that stretch it comes nearest at 4.05 eV, where ε is −1.3 + 15i along b and 1.4 + 16i at 39° from a."]}, "run_times": {"this_property": ["r²SCAN single point with independent-particle optics (9 atoms, 384 k-points, 103 bands, k·p interpolation between the k-points): 2.5 min on 4 vCPUs (Intel Xeon)."]}}